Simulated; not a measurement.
{"formula": "Sr2PdAl3", "space_group": "R-3m", "property": "Bader charges", "method": {"name": "r²SCAN, with Bader's analysis of the density", "program": "our DFT code", "known_error": "In our tests on over 100 crystals, our DFT code's and VASP's mean charges of an element differed by 0.01 e in the median, and by about 0.3 e at most, in perchlorates, where our DFT code's match a calculation with all the electrons."}, "notes": ["A Bader charge is not an oxidation state: in a salt it's usually smaller, and in an alloy it also counts how the atoms share the space.", "Our own script averages the atoms' charges, and gives any maximum of the density on a bond between two like atoms of a non-metal or metalloid to those atoms.", "Electrons between the atoms, as in an electride, count as an atom's unless the density has a maximum there."], "structure": {"cell": {"a": 5.708, "c": 14.237}, "sites": [["Sr", "6c", 0, 0, 0.3744], ["Pd", "3a", 0, 0, 0], ["Al", "9d", 0.5, 0, 0.5]], "relaxed_in": "r²SCAN", "starting_structure": "a calculated one from the Alexandria database"}, "values": {"mean_charges_e": {"Sr": 1.24, "Pd": -1.5, "Al": -0.33}, "mean_basin_volumes_Å3": {"Sr": 18.9, "Pd": 28.4, "Al": 22.6}}, "ground_state": {"method": "r²SCAN", "program": "our DFT code", "energy_above_hull_meV_per_atom": 98, "magnetic_order": "none"}, "notes_on_the_results": {"notes": ["The remaining notes are on the crystal's structure and ground state.", "Another structure of this formula, one from Alexandria in space group P6_3/mmc, lies 37 meV per atom below the crystal."]}, "run_times": {"this_property": ["Our DFT code, r²SCAN single point with Bader charges (6 atoms, 9×9×9 k-mesh): 6 s on 4 vCPUs (AMD EPYC)."]}}